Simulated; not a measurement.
{"material": "amorphous Ti₀.₉Y₀.₁O₁.₉₅ on GaN", "family": "amorphous insulators on GaN and silicon carbide", "design": {"channel": "GaN", "host": "Ti", "guest": "Y", "share": 0.1, "nitrogen": 0}, "what": "one periodic stack of amorphous Ti₀.₉Y₀.₁O₁.₉₅ and GaN(0001), with two interfaces", "formula": "Ga120Ti33Y4H18N120O81", "method": "Quenched from the melt with the learned potential PET-MAD, and partly relaxed in r²SCAN with the channel's inner planes held. The barriers use this stack's line-up, HSE06 edges for the channel, and dielectric-dependent PBE0 edges for the vibrating glass. The channel is two mirrored halves, whose backs are capped with hydrogen and face each other across a gap.", "check_against_measurements": {"summary": "Barriers for holes were compared with 18 photoemission values from three groups, mostly of simple oxides on GaN. A change of insulator within one group's values was 0.63 eV off, against 1.03 eV for predicting no change, but among the metal oxides alone it was hardly better than predicting no change. Barriers for electrons failed the same check (1.6 eV off, no better than no change), and oxynitrides, the interface's own dipole and the other properties are unchecked.", "properties": {"barrier for holes": {"bar": "missed, with an error in a change of 0.63 eV, where 0.5 was allowed and predicting no change gives 1.03", "least_change_taken_as_resolved": "0.65 eV"}}, "failed": {"barrier for electrons": "an error in a change of 1.63 eV, against a bar of 0.50 and 1.60 for predicting no change"}}, "known_limit": "Against 12 measured cases on GaN and SiC, ten of this method's conduction edges were within about 0.8 eV, as often high as low. MgO's was about 3 eV too low, and that of an oxide of Al and Ti 1.5 eV too high. So a change in the barrier for electrons between insulators was no better than predicting none.", "caveats": ["By our own rule, a cell is partly crystallised if its cations' strongest Bragg peak is over half a perfect crystal's. Glassy ones have 0.15 to 0.4 of it, and some lie between.", "The hybrid's gaps of these glasses can miss those of real films by about 2 eV either way. Silica's is 9.9 eV against a measured 8.9 (Afanas'ev and Stesmans, 2000), and MgO's barriers on GaN are 2.3 eV for holes and 0.1 for electrons, against a measured 1.2 and 2.8 (Supardan and colleagues, 2019)."], "against_photoemission": "This very pair wasn't compared. In the check's TiO₂ on GaN, the insulator's conduction edge over the channel's valence edge is 0.53 eV above one group's measured value, and the barrier for holes is 0.34 eV above one group's measured value. This design may miss by another amount.", "quench_ps": 13.8, "partly_crystallised": false, "strongest_bragg_peak_of_the_cations": 0.21, "barriers_ev": {"electrons": 0.718, "holes": 0.787}, "r2scan_gap_at_one_k_point_ev": 2.381, "largest_force_left_ev_angstrom": 0.085, "structure_from_learned_potential": {"lattice_angstrom": [[9.567, 5.524, 0.0], [-9.567, 5.524, 0.0], [0.0, 0.0, 45.043]], "sites_fractional": [["Ga", 0.9984, 0.5009, 0.6257], ["Ga", 0.1666, 0.827, 0.6236], ["Ga", 0.0037, 0.0, 0.621], ["Ga", 0.1626, 0.332, 0.621], ["Ga", 0.3335, 0.6646, 0.6223], ["Ga", 0.3353, 0.1669, 0.6155], ["Ga", 0.497, 0.5019, 0.6236], ["Ga", 0.67, 0.8365, 0.6211], ["Ga", 0.5043, 0.9973, 0.6235], ["Ga", 0.6707, 0.3343, 0.6252], ["Ga", 0.8364, 0.6699, 0.625], ["Ga", 0.8329, 0.1676, 0.6233], ["N", 0.165, 0.6611, 0.6085], ["N", 0.335, 0.9981, 0.6098], ["N", 0.1694, 0.167, 0.6071], ["N", 0.3301, 0.497, 0.6079], ["N", 0.5007, 0.8314, 0.6078], ["N", 0.5034, 0.3357, 0.61], ["N", 0.6672, 0.6659, 0.6095], ["N", 0.8384, 0.005, 0.6077], ["N", 0.664, 0.1664, 0.6088], ["N", 0.8331, 0.5025, 0.6099], ["N", 0.0042, 0.8321, 0.6083], ["N", 0.996, 0.3356, 0.6087], ["Ga", 0.1656, 0.6646, 0.5656], ["Ga", 0.3334, 0.9974, 0.565], ["Ga", 0.1655, 0.1666, 0.5638], ["Ga", 0.333, 0.5, 0.565], ["Ga", 0.5, 0.8328, 0.5649], ["Ga", 0.5031, 0.3359, 0.5652], ["Ga", 0.6676, 0.6667, 0.5658], ["Ga", 0.8339, 0.0014, 0.5649], ["Ga", 0.6664, 0.1669, 0.5657], ["Ga", 0.8341, 0.5009, 0.5664], ["Ga", 0.0002, 0.8322, 0.5654], ["Ga", 0.9985, 0.3342, 0.5656], ["N", 0.0, 0.5, 0.551], ["N", 0.1667, 0.8333, 0.551], ["N", 0.0, 0.0, 0.551], ["N", 0.1667, 0.3333, 0.551], ["N", 0.3333, 0.6667, 0.551], ["N", 0.3333, 0.1667, 0.551], ["N", 0.5, 0.5, 0.551], ["N", 0.6667, 0.8333, 0.551], ["N", 0.5, 0.0, 0.551], ["N", 0.6667, 0.3333, 0.551], ["N", 0.8333, 0.6667, 0.551], ["N", 0.8333, 0.1667, 0.551], ["Ga", 0.0, 0.5, 0.5076], ["Ga", 0.1667, 0.8333, 0.5076], ["Ga", 0.0, 0.0, 0.5076], ["Ga", 0.1667, 0.3333, 0.5076], ["Ga", 0.3333, 0.6667, 0.5076], ["Ga", 0.3333, 0.1667, 0.5076], ["Ga", 0.5, 0.5, 0.5076], ["Ga", 0.6667, 0.8333, 0.5076], ["Ga", 0.5, 0.0, 0.5076], ["Ga", 0.6667, 0.3333, 0.5076], ["Ga", 0.8333, 0.6667, 0.5076], ["Ga", 0.8333, 0.1667, 0.5076], ["N", 0.1667, 0.6667, 0.4934], ["N", 0.3333, 1.0, 0.4934], ["N", 0.1667, 0.1667, 0.4934], ["N", 0.3333, 0.5, 0.4934], ["N", 0.5, 0.8333, 0.4934], ["N", 0.5, 0.3333, 0.4934], ["N", 0.6667, 0.6667, 0.4934], ["N", 0.8333, 1.0, 0.4934], ["N", 0.6667, 0.1667, 0.4934], ["N", 0.8333, 0.5, 0.4934], ["N", 0.0, 0.8333, 0.4934], ["N", 1.0, 0.3333, 0.4934], ["Ga", 0.1667, 0.6667, 0.4499], ["Ga", 0.3333, 1.0, 0.4499], ["Ga", 0.1667, 0.1667, 0.4499], ["Ga", 0.3333, 0.5, 0.4499], ["Ga", 0.5, 0.8333, 0.4499], ["Ga", 0.5, 0.3333, 0.4499], ["Ga", 0.6667, 0.6667, 0.4499], ["Ga", 0.8333, 1.0, 0.4499], ["Ga", 0.6667, 0.1667, 0.4499], ["Ga", 0.8333, 0.5, 0.4499], ["Ga", 0.0, 0.8333, 0.4499], ["Ga", 1.0, 0.3333, 0.4499], ["N", 0.0, 0.5, 0.4357], ["N", 0.1667, 0.8333, 0.4357], ["N", 0.0, 0.0, 0.4357], ["N", 0.1667, 0.3333, 0.4357], ["N", 0.3333, 0.6667, 0.4357], ["N", 0.3333, 0.1667, 0.4357], ["N", 0.5, 0.5, 0.4357], ["N", 0.6667, 0.8333, 0.4357], ["N", 0.5, 0.0, 0.4357], ["N", 0.6667, 0.3333, 0.4357], ["N", 0.8333, 0.6667, 0.4357], ["N", 0.8333, 0.1667, 0.4357], ["Ga", 0.0, 0.5, 0.3923], ["Ga", 0.1667, 0.8333, 0.3923], ["Ga", 0.0, 0.0, 0.3923], ["Ga", 0.1667, 0.3333, 0.3923], ["Ga", 0.3333, 0.6667, 0.3923], ["Ga", 0.3333, 0.1667, 0.3923], ["Ga", 0.5, 0.5, 0.3923], ["Ga", 0.6667, 0.8333, 0.3923], ["Ga", 0.5, 0.0, 0.3923], ["Ga", 0.6667, 0.3333, 0.3923], ["Ga", 0.8333, 0.6667, 0.3923], ["Ga", 0.8333, 0.1667, 0.3923], ["N", 0.1667, 0.6667, 0.3781], ["N", 0.3333, 1.0, 0.3781], ["N", 0.1667, 0.1667, 0.3781], ["N", 0.3333, 0.5, 0.3781], ["N", 0.5, 0.8333, 0.3781], ["N", 0.5, 0.3333, 0.3781], ["N", 0.6667, 0.6667, 0.3781], ["N", 0.8333, 1.0, 0.3781], ["N", 0.6667, 0.1667, 0.3781], ["N", 0.8333, 0.5, 0.3781], ["N", 0.0, 0.8333, 0.3781], ["N", 1.0, 0.3333, 0.3781], ["H", 0.3333, 1.0, 0.3554], ["H", 0.1667, 0.1667, 0.3554], ["H", 0.3333, 0.5, 0.3554], ["H", 0.5, 0.8333, 0.3554], ["H", 0.6667, 0.6667, 0.3554], ["H", 0.6667, 0.1667, 0.3554], ["H", 0.8333, 0.5, 0.3554], ["H", 0.0, 0.8333, 0.3554], ["H", 1.0, 0.3333, 0.3554], ["Ga", 0.9979, 0.5019, 0.0001], ["Ga", 0.1668, 0.8353, 0.9997], ["Ga", 0.9998, 0.0045, 0.0003], ["Ga", 0.1636, 0.3337, 0.0025], ["Ga", 0.3298, 0.6641, 0.0021], ["Ga", 0.3312, 0.1691, 0.0002], ["Ga", 0.497, 0.5007, 0.999], ["Ga", 0.6665, 0.8346, 0.0003], ["Ga", 0.4999, 0.0017, 0.003], ["Ga", 0.6682, 0.3369, 0.9975], ["Ga", 0.8276, 0.6628, 0.9983], ["Ga", 0.8327, 0.1691, 1.0], ["N", 0.1637, 0.6673, 0.0148], ["N", 0.3318, 0.0031, 0.0148], ["N", 0.1647, 0.1677, 0.0156], ["N", 0.3322, 0.4996, 0.0153], ["N", 0.4992, 0.8318, 0.0149], ["N", 0.5007, 0.3359, 0.013], ["N", 0.6643, 0.6666, 0.0136], ["N", 0.8319, 0.002, 0.0146], ["N", 0.667, 0.17, 0.0143], ["N", 0.8319, 0.5015, 0.0143], ["N", 0.9965, 0.833, 0.012], ["N", 0.9969, 0.335, 0.0148], ["Ga", 0.1658, 0.6665, 0.0578], ["Ga", 0.3327, 0.0005, 0.0579], ["Ga", 0.1666, 0.1666, 0.0582], ["Ga", 0.3339, 0.5, 0.0581], ["Ga", 0.5004, 0.8329, 0.0581], ["Ga", 0.5008, 0.3339, 0.0567], ["Ga", 0.6665, 0.6664, 0.0571], ["Ga", 0.8333, 0.0006, 0.0576], ["Ga", 0.6675, 0.1682, 0.0575], ["Ga", 0.8329, 0.5, 0.0572], ["Ga", 0.9992, 0.8328, 0.0567], ["Ga", 0.9993, 0.3336, 0.0578], ["N", 0.0, 0.5, 0.0719], ["N", 0.1667, 0.8333, 0.0719], ["N", 0.0, 0.0, 0.0719], ["N", 0.1667, 0.3333, 0.0719], ["N", 0.3333, 0.6667, 0.0719], ["N", 0.3333, 0.1667, 0.0719], ["N", 0.5, 0.5, 0.0719], ["N", 0.6667, 0.8333, 0.0719], ["N", 0.5, 0.0, 0.0719], ["N", 0.6667, 0.3333, 0.0719], ["N", 0.8333, 0.6667, 0.0719], ["N", 0.8333, 0.1667, 0.0719], ["Ga", 0.0, 0.5, 0.1153], ["Ga", 0.1667, 0.8333, 0.1153], ["Ga", 0.0, 0.0, 0.1153], ["Ga", 0.1667, 0.3333, 0.1153], ["Ga", 0.3333, 0.6667, 0.1153], ["Ga", 0.3333, 0.1667, 0.1153], ["Ga", 0.5, 0.5, 0.1153], ["Ga", 0.6667, 0.8333, 0.1153], ["Ga", 0.5, 0.0, 0.1153], ["Ga", 0.6667, 0.3333, 0.1153], ["Ga", 0.8333, 0.6667, 0.1153], ["Ga", 0.8333, 0.1667, 0.1153], ["N", 0.1667, 0.6667, 0.1295], ["N", 0.3333, 1.0, 0.1295], ["N", 0.1667, 0.1667, 0.1295], ["N", 0.3333, 0.5, 0.1295], ["N", 0.5, 0.8333, 0.1295], ["N", 0.5, 0.3333, 0.1295], ["N", 0.6667, 0.6667, 0.1295], ["N", 0.8333, 1.0, 0.1295], ["N", 0.6667, 0.1667, 0.1295], ["N", 0.8333, 0.5, 0.1295], ["N", 0.0, 0.8333, 0.1295], ["N", 1.0, 0.3333, 0.1295], ["Ga", 0.1667, 0.6667, 0.173], ["Ga", 0.3333, 1.0, 0.173], ["Ga", 0.1667, 0.1667, 0.173], ["Ga", 0.3333, 0.5, 0.173], ["Ga", 0.5, 0.8333, 0.173], ["Ga", 0.5, 0.3333, 0.173], ["Ga", 0.6667, 0.6667, 0.173], ["Ga", 0.8333, 1.0, 0.173], ["Ga", 0.6667, 0.1667, 0.173], ["Ga", 0.8333, 0.5, 0.173], ["Ga", 0.0, 0.8333, 0.173], ["Ga", 1.0, 0.3333, 0.173], ["N", 0.0, 0.5, 0.1872], ["N", 0.1667, 0.8333, 0.1872], ["N", 0.0, 0.0, 0.1872], ["N", 0.1667, 0.3333, 0.1872], ["N", 0.3333, 0.6667, 0.1872], ["N", 0.3333, 0.1667, 0.1872], ["N", 0.5, 0.5, 0.1872], ["N", 0.6667, 0.8333, 0.1872], ["N", 0.5, 0.0, 0.1872], ["N", 0.6667, 0.3333, 0.1872], ["N", 0.8333, 0.6667, 0.1872], ["N", 0.8333, 0.1667, 0.1872], ["Ga", 0.0, 0.5, 0.2306], ["Ga", 0.1667, 0.8333, 0.2306], ["Ga", 0.0, 0.0, 0.2306], ["Ga", 0.1667, 0.3333, 0.2306], ["Ga", 0.3333, 0.6667, 0.2306], ["Ga", 0.3333, 0.1667, 0.2306], ["Ga", 0.5, 0.5, 0.2306], ["Ga", 0.6667, 0.8333, 0.2306], ["Ga", 0.5, 0.0, 0.2306], ["Ga", 0.6667, 0.3333, 0.2306], ["Ga", 0.8333, 0.6667, 0.2306], ["Ga", 0.8333, 0.1667, 0.2306], ["N", 0.1667, 0.6667, 0.2449], ["N", 0.3333, 1.0, 0.2449], ["N", 0.1667, 0.1667, 0.2449], ["N", 0.3333, 0.5, 0.2449], ["N", 0.5, 0.8333, 0.2449], ["N", 0.5, 0.3333, 0.2449], ["N", 0.6667, 0.6667, 0.2449], ["N", 0.8333, 1.0, 0.2449], ["N", 0.6667, 0.1667, 0.2449], ["N", 0.8333, 0.5, 0.2449], ["N", 0.0, 0.8333, 0.2449], ["N", 1.0, 0.3333, 0.2449], ["H", 0.3333, 1.0, 0.2675], ["H", 0.1667, 0.1667, 0.2675], ["H", 0.3333, 0.5, 0.2675], ["H", 0.5, 0.8333, 0.2675], ["H", 0.6667, 0.6667, 0.2675], ["H", 0.6667, 0.1667, 0.2675], ["H", 0.8333, 0.5, 0.2675], ["H", 0.0, 0.8333, 0.2675], ["H", 1.0, 0.3333, 0.2675], ["O", 0.4597, 0.3065, 0.8673], ["O", 0.8534, 0.3548, 0.9132], ["O", 0.8584, 0.7075, 0.6652], ["Ti", 0.8492, 0.4072, 0.7659], ["Ti", 0.1508, 0.3392, 0.8818], ["Ti", 0.4401, 0.4122, 0.8385], ["O", 0.1331, 0.8139, 0.8102], ["O", 0.2979, 0.7093, 0.8598], ["Ti", 0.469, 0.8081, 0.7487], ["O", 0.014, 0.9882, 0.6613], ["O", 0.3066, 0.2765, 0.8163], ["O", 0.8961, 0.3131, 0.796], ["Ti", 0.1405, 0.6817, 0.7786], ["Ti", 0.9436, 0.4237, 0.8325], ["O", 0.121, 0.5803, 0.8132], ["O", 0.9619, 0.8903, 0.8605], ["O", 0.437, 0.1455, 0.7281], ["Ti", 0.315, 0.4954, 0.9384], ["O", 0.4764, 0.0363, 0.8319], ["O", 0.392, 0.8963, 0.909], ["O", 0.5814, 0.7463, 0.7661], ["O", 0.6836, 0.3377, 0.9573], ["O", 0.19, 0.7953, 0.6627], ["O", 0.2148, 0.8668, 0.7129], ["Ti", 0.8505, 0.5215, 0.9321], ["O", 0.3193, 0.7882, 0.7702], ["O", 0.6298, 0.7195, 0.8724], ["Ti", 0.836, 0.997, 0.9377], ["Ti", 0.8269, 0.3433, 0.688], ["Ti", 0.0358, 0.868, 0.7873], ["O", 0.3762, 0.3241, 0.7608], ["O", 0.1118, 0.2793, 0.659], ["O", 0.0314, 0.7491, 0.7584], ["Y", 0.6435, 0.157, 0.9302], ["O", 0.161, 0.3527, 0.9615], ["O", 0.8303, 0.873, 0.9094], ["Ti", 0.5757, 0.1161, 0.741], ["Ti", 0.1474, 0.7133, 0.8447], ["Ti", 0.0656, 0.2075, 0.6946], ["O", 0.5031, 0.9618, 0.6641], ["O", 0.0038, 0.0448, 0.9598], ["O", 0.2895, 0.344, 0.9137], ["Ti", 0.1441, 0.413, 0.7428], ["O", 0.5504, 0.89, 0.866], ["Ti", 0.389, 0.555, 0.6918], ["O", 0.0364, 0.3644, 0.8559], ["O", 0.0498, 0.0442, 0.8041], ["O", 0.526, 0.5764, 0.7207], ["O", 0.1996, 0.842, 0.9597], ["O", 0.5562, 0.156, 0.8859], ["O", 0.6682, 0.2573, 0.77], ["O", 0.1409, 0.0185, 0.9129], ["O", 0.3467, 0.6686, 0.6632], ["Y", 0.986, 0.678, 0.7009], ["O", 0.794, 0.6227, 0.9577], ["O", 0.8377, 0.1705, 0.9581], ["O", 0.107, 0.2664, 0.7663], ["Ti", 0.9912, 0.3485, 0.9336], ["O", 0.2476, 0.4022, 0.7091], ["O", 0.1524, 0.4745, 0.9124], ["O", 0.9993, 0.3161, 0.7144], ["O", 0.2056, 0.8818, 0.8692], ["O", 0.9703, 0.69, 0.9125], ["Y", 0.6549, 0.6539, 0.9236], ["O", 0.4428, 0.6464, 0.9122], ["Ti", 0.994, 0.0458, 0.8417], ["Y", 0.6806, 0.1251, 0.8106], ["Ti", 0.8581, 0.8802, 0.682], ["Ti", 0.6872, 0.7261, 0.7355], ["O", 0.6995, 0.48, 0.9034], ["O", 0.7187, 0.1708, 0.7142], ["O", 0.974, 0.496, 0.6673], ["O", 0.3469, 0.4876, 0.8603], ["O", 0.8661, 0.7892, 0.718], ["Ti", 0.3427, 0.8219, 0.6866], ["Ti", 0.433, 0.9821, 0.8689], ["O", 0.8183, 0.034, 0.8439], ["O", 0.1301, 0.1849, 0.8625], ["O", 0.5206, 0.5409, 0.8051], ["O", 0.8493, 0.5206, 0.7942], ["Ti", 0.6831, 0.01, 0.6905], ["O", 0.6569, 0.8526, 0.7153], ["O", 0.1908, 0.0287, 0.7651], ["O", 0.797, 0.1676, 0.6634], ["O", 0.6537, 0.4832, 0.8386], ["O", 0.8807, 0.0488, 0.6999], ["O", 0.8511, 0.7732, 0.8014], ["O", 0.6903, 0.3404, 0.6658], ["O", 0.9815, 0.4914, 0.9588], ["Ti", 0.1739, 0.1697, 0.9352], ["O", 0.458, 0.4965, 0.663], ["O", 0.7014, 0.848, 0.9593], ["O", 0.4769, 0.5203, 0.9582], ["O", 0.0181, 0.2067, 0.9133], ["O", 0.3173, 0.5403, 0.7622], ["Ti", 0.3451, 0.8344, 0.945], ["O", 0.7043, 0.8693, 0.6613], ["Ti", 0.4637, 0.5115, 0.7646], ["Ti", 0.7227, 0.5904, 0.8016], ["Ti", 0.2507, 0.0388, 0.7258], ["O", 0.3002, 0.1789, 0.9606], ["O", 0.348, 0.6939, 0.7152], ["Ti", 0.2177, 0.2033, 0.7814], ["O", 0.9787, 0.5852, 0.8563], ["O", 0.5003, 0.9877, 0.9623], ["O", 0.7273, 0.027, 0.9086], ["O", 0.3226, 0.6622, 0.9606], ["O", 0.4954, 0.9437, 0.7167], ["O", 0.7547, 0.3092, 0.8442], ["O", 0.0569, 0.5168, 0.7554], ["Ti", 0.4389, 0.6792, 0.8731], ["Ti", 0.6418, 0.359, 0.8699], ["O", 0.1663, 0.1233, 0.7088], ["Ti", 0.054, 0.8601, 0.8922], ["Ti", 0.7241, 0.9172, 0.8765], ["O", 0.8424, 0.4546, 0.7219], ["O", 0.6754, 0.5741, 0.7619], ["O", 0.58, 0.9919, 0.7691]]}, "structure_after_r2scan": {"lattice_angstrom": [[9.567, 5.524, 0.0], [-9.567, 5.524, 0.0], [0.0, 0.0, 45.043]], "sites_fractional": [["Ga", 0.9992, 0.5002, 0.6256], ["Ga", 0.1671, 0.8261, 0.6238], ["Ga", 0.0033, 0.9993, 0.6212], ["Ga", 0.1628, 0.3311, 0.6207], ["Ga", 0.3333, 0.6635, 0.6224], ["Ga", 0.3355, 0.1664, 0.616], ["Ga", 0.4977, 0.5017, 0.6238], ["Ga", 0.67, 0.8356, 0.6213], ["Ga", 0.5042, 0.9961, 0.6235], ["Ga", 0.6718, 0.3333, 0.6254], ["Ga", 0.8371, 0.6694, 0.6249], ["Ga", 0.8331, 0.1662, 0.6234], ["N", 0.1656, 0.6607, 0.6085], ["N", 0.3354, 0.9976, 0.6099], ["N", 0.1693, 0.1658, 0.6072], ["N", 0.3307, 0.4965, 0.6079], ["N", 0.5009, 0.8303, 0.6079], ["N", 0.5041, 0.3353, 0.6103], ["N", 0.668, 0.6656, 0.6095], ["N", 0.8381, 0.0035, 0.6077], ["N", 0.6645, 0.1653, 0.6089], ["N", 0.8339, 0.5019, 0.6099], ["N", 0.0049, 0.8321, 0.6084], ["N", 0.9959, 0.3345, 0.6086], ["Ga", 0.1657, 0.6646, 0.5656], ["Ga", 0.3334, 0.9974, 0.5651], ["Ga", 0.1655, 0.1665, 0.564], ["Ga", 0.3331, 0.5001, 0.5651], ["Ga", 0.5, 0.8327, 0.5651], ["Ga", 0.5032, 0.3359, 0.5654], ["Ga", 0.6676, 0.6667, 0.5659], ["Ga", 0.8338, 0.0012, 0.565], ["Ga", 0.6665, 0.1667, 0.5658], ["Ga", 0.8342, 0.5009, 0.5665], ["Ga", 0.0004, 0.8322, 0.5656], ["Ga", 0.9984, 0.3342, 0.5656], ["N", 0.0, 0.5, 0.551], ["N", 0.1667, 0.8333, 0.551], ["N", 0.0, 0.0, 0.551], ["N", 0.1667, 0.3333, 0.551], ["N", 0.3333, 0.6667, 0.551], ["N", 0.3333, 0.1667, 0.551], ["N", 0.5, 0.5, 0.551], ["N", 0.6667, 0.8333, 0.551], ["N", 0.5, 0.0, 0.551], ["N", 0.6667, 0.3333, 0.551], ["N", 0.8333, 0.6667, 0.551], ["N", 0.8333, 0.1667, 0.551], ["Ga", 0.0, 0.5, 0.5076], ["Ga", 0.1667, 0.8333, 0.5076], ["Ga", 0.0, 0.0, 0.5076], ["Ga", 0.1667, 0.3333, 0.5076], ["Ga", 0.3333, 0.6667, 0.5076], ["Ga", 0.3333, 0.1667, 0.5076], ["Ga", 0.5, 0.5, 0.5076], ["Ga", 0.6667, 0.8333, 0.5076], ["Ga", 0.5, 0.0, 0.5076], ["Ga", 0.6667, 0.3333, 0.5076], ["Ga", 0.8333, 0.6667, 0.5076], ["Ga", 0.8333, 0.1667, 0.5076], ["N", 0.1667, 0.6667, 0.4934], ["N", 0.3333, 1.0, 0.4934], ["N", 0.1667, 0.1667, 0.4934], ["N", 0.3333, 0.5, 0.4934], ["N", 0.5, 0.8333, 0.4934], ["N", 0.5, 0.3333, 0.4934], ["N", 0.6667, 0.6667, 0.4934], ["N", 0.8333, 1.0, 0.4934], ["N", 0.6667, 0.1667, 0.4934], ["N", 0.8333, 0.5, 0.4934], ["N", 0.0, 0.8333, 0.4934], ["N", 1.0, 0.3333, 0.4934], ["Ga", 0.1667, 0.6667, 0.4499], ["Ga", 0.3333, 1.0, 0.4499], ["Ga", 0.1667, 0.1667, 0.4499], ["Ga", 0.3333, 0.5, 0.4499], ["Ga", 0.5, 0.8333, 0.4499], ["Ga", 0.5, 0.3333, 0.4499], ["Ga", 0.6667, 0.6667, 0.4499], ["Ga", 0.8333, 1.0, 0.4499], ["Ga", 0.6667, 0.1667, 0.4499], ["Ga", 0.8333, 0.5, 0.4499], ["Ga", 0.0, 0.8333, 0.4499], ["Ga", 1.0, 0.3333, 0.4499], ["N", 0.0, 0.5, 0.4357], ["N", 0.1667, 0.8333, 0.4357], ["N", 0.0, 0.0, 0.4357], ["N", 0.1667, 0.3333, 0.4357], ["N", 0.3333, 0.6667, 0.4357], ["N", 0.3333, 0.1667, 0.4357], ["N", 0.5, 0.5, 0.4357], ["N", 0.6667, 0.8333, 0.4357], ["N", 0.5, 0.0, 0.4357], ["N", 0.6667, 0.3333, 0.4357], ["N", 0.8333, 0.6667, 0.4357], ["N", 0.8333, 0.1667, 0.4357], ["Ga", 0.0, 0.5, 0.3923], ["Ga", 0.1667, 0.8333, 0.3923], ["Ga", 0.0, 0.0, 0.3923], ["Ga", 0.1667, 0.3333, 0.3923], ["Ga", 0.3333, 0.6667, 0.3923], ["Ga", 0.3333, 0.1667, 0.3923], ["Ga", 0.5, 0.5, 0.3923], ["Ga", 0.6667, 0.8333, 0.3923], ["Ga", 0.5, 0.0, 0.3923], ["Ga", 0.6667, 0.3333, 0.3923], ["Ga", 0.8333, 0.6667, 0.3923], ["Ga", 0.8333, 0.1667, 0.3923], ["N", 0.1667, 0.6667, 0.3781], ["N", 0.3333, 1.0, 0.3781], ["N", 0.1667, 0.1667, 0.3781], ["N", 0.3333, 0.5, 0.3781], ["N", 0.5, 0.8333, 0.3781], ["N", 0.5, 0.3333, 0.3781], ["N", 0.6667, 0.6667, 0.3781], ["N", 0.8333, 1.0, 0.3781], ["N", 0.6667, 0.1667, 0.3781], ["N", 0.8333, 0.5, 0.3781], ["N", 0.0, 0.8333, 0.3781], ["N", 1.0, 0.3333, 0.3781], ["H", 0.3333, 1.0, 0.3554], ["H", 0.1667, 0.1667, 0.3554], ["H", 0.3333, 0.5, 0.3554], ["H", 0.5, 0.8333, 0.3554], ["H", 0.6667, 0.6667, 0.3554], ["H", 0.6667, 0.1667, 0.3554], ["H", 0.8333, 0.5, 0.3554], ["H", 0.0, 0.8333, 0.3554], ["H", 1.0, 0.3333, 0.3554], ["Ga", 0.9989, 0.502, 0.0001], ["Ga", 0.1677, 0.8351, 0.9997], ["Ga", 0.0007, 0.0047, 0.0003], ["Ga", 0.1646, 0.3342, 0.0024], ["Ga", 0.3307, 0.6638, 0.0018], ["Ga", 0.3317, 0.1689, 0.0004], ["Ga", 0.4983, 0.501, 0.9992], ["Ga", 0.6679, 0.8351, 0.9999], ["Ga", 0.5003, 0.0017, 0.0027], ["Ga", 0.6695, 0.3377, 0.998], ["Ga", 0.8289, 0.6632, 0.9982], ["Ga", 0.8337, 0.1691, 1.0], ["N", 0.165, 0.6672, 0.0147], ["N", 0.3327, 0.003, 0.0148], ["N", 0.1654, 0.1682, 0.0155], ["N", 0.3334, 0.4998, 0.0152], ["N", 0.5002, 0.8322, 0.0145], ["N", 0.5014, 0.3359, 0.0131], ["N", 0.6656, 0.6671, 0.0135], ["N", 0.833, 0.0023, 0.0145], ["N", 0.6678, 0.17, 0.0141], ["N", 0.8335, 0.5023, 0.0143], ["N", 0.9976, 0.8335, 0.0121], ["N", 0.9978, 0.3352, 0.0147], ["Ga", 0.166, 0.6665, 0.0577], ["Ga", 0.3329, 0.0005, 0.0578], ["Ga", 0.1665, 0.1667, 0.0581], ["Ga", 0.3339, 0.5, 0.0581], ["Ga", 0.5005, 0.8329, 0.0578], ["Ga", 0.5007, 0.3339, 0.0568], ["Ga", 0.6667, 0.6665, 0.0571], ["Ga", 0.8333, 0.0006, 0.0576], ["Ga", 0.6675, 0.1681, 0.0574], ["Ga", 0.8332, 0.5003, 0.0572], ["Ga", 0.9992, 0.8328, 0.0567], ["Ga", 0.9993, 0.3337, 0.0578], ["N", 0.0, 0.5, 0.0719], ["N", 0.1667, 0.8333, 0.0719], ["N", 0.0, 0.0, 0.0719], ["N", 0.1667, 0.3333, 0.0719], ["N", 0.3333, 0.6667, 0.0719], ["N", 0.3333, 0.1667, 0.0719], ["N", 0.5, 0.5, 0.0719], ["N", 0.6667, 0.8333, 0.0719], ["N", 0.5, 0.0, 0.0719], ["N", 0.6667, 0.3333, 0.0719], ["N", 0.8333, 0.6667, 0.0719], ["N", 0.8333, 0.1667, 0.0719], ["Ga", 0.0, 0.5, 0.1153], ["Ga", 0.1667, 0.8333, 0.1153], ["Ga", 0.0, 0.0, 0.1153], ["Ga", 0.1667, 0.3333, 0.1153], ["Ga", 0.3333, 0.6667, 0.1153], ["Ga", 0.3333, 0.1667, 0.1153], ["Ga", 0.5, 0.5, 0.1153], ["Ga", 0.6667, 0.8333, 0.1153], ["Ga", 0.5, 0.0, 0.1153], ["Ga", 0.6667, 0.3333, 0.1153], ["Ga", 0.8333, 0.6667, 0.1153], ["Ga", 0.8333, 0.1667, 0.1153], ["N", 0.1667, 0.6667, 0.1295], ["N", 0.3333, 1.0, 0.1295], ["N", 0.1667, 0.1667, 0.1295], ["N", 0.3333, 0.5, 0.1295], ["N", 0.5, 0.8333, 0.1295], ["N", 0.5, 0.3333, 0.1295], ["N", 0.6667, 0.6667, 0.1295], ["N", 0.8333, 1.0, 0.1295], ["N", 0.6667, 0.1667, 0.1295], ["N", 0.8333, 0.5, 0.1295], ["N", 0.0, 0.8333, 0.1295], ["N", 1.0, 0.3333, 0.1295], ["Ga", 0.1667, 0.6667, 0.173], ["Ga", 0.3333, 1.0, 0.173], ["Ga", 0.1667, 0.1667, 0.173], ["Ga", 0.3333, 0.5, 0.173], ["Ga", 0.5, 0.8333, 0.173], ["Ga", 0.5, 0.3333, 0.173], ["Ga", 0.6667, 0.6667, 0.173], ["Ga", 0.8333, 1.0, 0.173], ["Ga", 0.6667, 0.1667, 0.173], ["Ga", 0.8333, 0.5, 0.173], ["Ga", 0.0, 0.8333, 0.173], ["Ga", 1.0, 0.3333, 0.173], ["N", 0.0, 0.5, 0.1872], ["N", 0.1667, 0.8333, 0.1872], ["N", 0.0, 0.0, 0.1872], ["N", 0.1667, 0.3333, 0.1872], ["N", 0.3333, 0.6667, 0.1872], ["N", 0.3333, 0.1667, 0.1872], ["N", 0.5, 0.5, 0.1872], ["N", 0.6667, 0.8333, 0.1872], ["N", 0.5, 0.0, 0.1872], ["N", 0.6667, 0.3333, 0.1872], ["N", 0.8333, 0.6667, 0.1872], ["N", 0.8333, 0.1667, 0.1872], ["Ga", 0.0, 0.5, 0.2306], ["Ga", 0.1667, 0.8333, 0.2306], ["Ga", 0.0, 0.0, 0.2306], ["Ga", 0.1667, 0.3333, 0.2306], ["Ga", 0.3333, 0.6667, 0.2306], ["Ga", 0.3333, 0.1667, 0.2306], ["Ga", 0.5, 0.5, 0.2306], ["Ga", 0.6667, 0.8333, 0.2306], ["Ga", 0.5, 0.0, 0.2306], ["Ga", 0.6667, 0.3333, 0.2306], ["Ga", 0.8333, 0.6667, 0.2306], ["Ga", 0.8333, 0.1667, 0.2306], ["N", 0.1667, 0.6667, 0.2449], ["N", 0.3333, 1.0, 0.2449], ["N", 0.1667, 0.1667, 0.2449], ["N", 0.3333, 0.5, 0.2449], ["N", 0.5, 0.8333, 0.2449], ["N", 0.5, 0.3333, 0.2449], ["N", 0.6667, 0.6667, 0.2449], ["N", 0.8333, 1.0, 0.2449], ["N", 0.6667, 0.1667, 0.2449], ["N", 0.8333, 0.5, 0.2449], ["N", 0.0, 0.8333, 0.2449], ["N", 1.0, 0.3333, 0.2449], ["H", 0.3333, 1.0, 0.2675], ["H", 0.1667, 0.1667, 0.2675], ["H", 0.3333, 0.5, 0.2675], ["H", 0.5, 0.8333, 0.2675], ["H", 0.6667, 0.6667, 0.2675], ["H", 0.6667, 0.1667, 0.2675], ["H", 0.8333, 0.5, 0.2675], ["H", 0.0, 0.8333, 0.2675], ["H", 1.0, 0.3333, 0.2675], ["O", 0.4595, 0.2973, 0.8663], ["O", 0.8562, 0.3535, 0.9134], ["O", 0.8597, 0.7063, 0.6652], ["Ti", 0.8487, 0.4028, 0.766], ["Ti", 0.1496, 0.3285, 0.882], ["Ti", 0.4385, 0.4047, 0.8381], ["O", 0.1358, 0.8058, 0.8088], ["O", 0.295, 0.6928, 0.8584], ["Ti", 0.4797, 0.8104, 0.7483], ["O", 0.009, 0.9893, 0.6616], ["O", 0.3016, 0.2705, 0.8162], ["O", 0.8931, 0.3073, 0.7958], ["Ti", 0.1442, 0.6728, 0.7777], ["Ti", 0.9453, 0.4173, 0.8329], ["O", 0.1184, 0.5694, 0.8123], ["O", 0.9664, 0.8746, 0.8609], ["O", 0.441, 0.1444, 0.7258], ["Ti", 0.3181, 0.4901, 0.9382], ["O", 0.4766, 0.0335, 0.8322], ["O", 0.3812, 0.8822, 0.9085], ["O", 0.5826, 0.7404, 0.7665], ["O", 0.6879, 0.3403, 0.9578], ["O", 0.1904, 0.7959, 0.6629], ["O", 0.2208, 0.8664, 0.7133], ["Ti", 0.8512, 0.5179, 0.9324], ["O", 0.3233, 0.7754, 0.77], ["O", 0.6286, 0.7154, 0.8722], ["Ti", 0.8374, 0.9975, 0.9373], ["Ti", 0.8322, 0.3418, 0.688], ["Ti", 0.0366, 0.8575, 0.7861], ["O", 0.3725, 0.3046, 0.7601], ["O", 0.1122, 0.2779, 0.6585], ["O", 0.0338, 0.7378, 0.757], ["Y", 0.6471, 0.1593, 0.9308], ["O", 0.1626, 0.3515, 0.9615], ["O", 0.8274, 0.8732, 0.9087], ["Ti", 0.5771, 0.1158, 0.7403], ["Ti", 0.1507, 0.7056, 0.8437], ["Ti", 0.063, 0.1989, 0.6934], ["O", 0.5026, 0.9597, 0.6639], ["O", 0.0046, 0.0417, 0.9597], ["O", 0.2893, 0.3363, 0.9137], ["Ti", 0.1392, 0.3985, 0.7429], ["O", 0.5451, 0.8839, 0.8666], ["Ti", 0.387, 0.5523, 0.6922], ["O", 0.0355, 0.3544, 0.8559], ["O", 0.0543, 0.0312, 0.8048], ["O", 0.5217, 0.566, 0.7211], ["O", 0.199, 0.8377, 0.9598], ["O", 0.5567, 0.1523, 0.8868], ["O", 0.6655, 0.2551, 0.7697], ["O", 0.1449, 0.0133, 0.9123], ["O", 0.3432, 0.6661, 0.6632], ["Y", 0.9887, 0.6766, 0.7012], ["O", 0.7982, 0.6247, 0.9575], ["O", 0.8391, 0.1697, 0.9582], ["O", 0.0969, 0.2449, 0.7649], ["Ti", 0.9949, 0.3478, 0.9338], ["O", 0.2454, 0.3966, 0.7084], ["O", 0.1536, 0.468, 0.9119], ["O", 0.9976, 0.3087, 0.7132], ["O", 0.2123, 0.876, 0.8679], ["O", 0.9737, 0.6844, 0.9124], ["Y", 0.6582, 0.6542, 0.9239], ["O", 0.4427, 0.638, 0.9121], ["Ti", 0.9938, 0.0294, 0.8424], ["Y", 0.6776, 0.1237, 0.81], ["Ti", 0.8544, 0.8738, 0.6823], ["Ti", 0.6844, 0.7154, 0.7361], ["O", 0.7001, 0.4768, 0.9035], ["O", 0.7221, 0.1691, 0.7144], ["O", 0.9779, 0.4945, 0.6671], ["O", 0.3474, 0.4779, 0.8606], ["O", 0.8644, 0.784, 0.7184], ["Ti", 0.3452, 0.8203, 0.6864], ["Ti", 0.4349, 0.9816, 0.8695], ["O", 0.8198, 0.0214, 0.8444], ["O", 0.126, 0.1723, 0.8631], ["O", 0.5186, 0.5283, 0.8039], ["O", 0.847, 0.5149, 0.7941], ["Ti", 0.6856, 0.0068, 0.691], ["O", 0.6534, 0.8424, 0.7154], ["O", 0.1886, 0.019, 0.7639], ["O", 0.8001, 0.163, 0.6636], ["O", 0.6552, 0.4814, 0.8388], ["O", 0.8768, 0.0409, 0.7011], ["O", 0.851, 0.766, 0.7996], ["O", 0.6945, 0.337, 0.6658], ["O", 0.984, 0.4896, 0.9588], ["Ti", 0.1741, 0.1618, 0.9351], ["O", 0.4603, 0.4992, 0.6631], ["O", 0.7027, 0.848, 0.959], ["O", 0.4792, 0.5167, 0.9583], ["O", 0.0179, 0.2005, 0.9139], ["O", 0.311, 0.5184, 0.7622], ["Ti", 0.3451, 0.8311, 0.9452], ["O", 0.7024, 0.8654, 0.6615], ["Ti", 0.4582, 0.4916, 0.7635], ["Ti", 0.7203, 0.5838, 0.8012], ["Ti", 0.2542, 0.0383, 0.7251], ["O", 0.3006, 0.1739, 0.9607], ["O", 0.3543, 0.6932, 0.7154], ["Ti", 0.2118, 0.1907, 0.7816], ["O", 0.9823, 0.5786, 0.856], ["O", 0.5005, 0.9881, 0.9618], ["O", 0.7266, 0.0276, 0.9087], ["O", 0.3249, 0.6595, 0.9604], ["O", 0.5013, 0.9434, 0.7163], ["O", 0.7544, 0.3048, 0.8444], ["O", 0.0561, 0.5055, 0.7551], ["Ti", 0.439, 0.6716, 0.8729], ["Ti", 0.6431, 0.3573, 0.8697], ["O", 0.1686, 0.1199, 0.7073], ["Ti", 0.0644, 0.8529, 0.892], ["Ti", 0.7199, 0.9142, 0.8769], ["O", 0.8461, 0.4529, 0.7215], ["O", 0.6732, 0.5625, 0.7611], ["O", 0.5807, 0.9909, 0.7688]]}, "definitions": "The barrier for holes is the channel's valence edge less the insulator's, and that for electrons is the insulator's conduction edge less the channel's. By our own rule, the glass's valence edge passes over one filled level for every 20 anions, which in oxides usually puts it 0.2 to 0.7 eV under the highest, and with nitrogen can put it further. Its conduction edge passes over up to as many empty levels that are spread over fewer than ten atoms.", "run_times": ["r²SCAN and HSE06 on the channel's crystal (4 atoms): 11 s on 16 vCPUs (Intel Xeon).", "melt, quench and vibrations of the glass with PET-MAD, 6 runs (106 atoms): 1,101 to 1,842 s each on 4 vCPUs (AMD EPYC, Intel Xeon).", "r²SCAN relaxation of the glass in the DFT code, 6 runs (106 atoms): 194 to 820 s each on 16 vCPUs (Intel Xeon).", "levels of the glass in the DFT code, once with HSE06 and twice with dielectric-dependent PBE0, 6 runs (106 atoms): 251 to 844 s each on 16 vCPUs (AMD EPYC, Intel Xeon).", "melt and quench of the insulator on the channel with PET-MAD, 10 runs (286 atoms): 1,001 to 1,907 s each on 16 vCPUs (AMD EPYC).", "r²SCAN relaxation of the stack in the DFT code, 10 runs (376 atoms): 337 to 769 s each on 16 vCPUs (AMD EPYC, Intel Xeon)."]}